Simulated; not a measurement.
{"formula": "AgZn2WO6", "space_group": "P1", "property": "electric field gradients and quadrupole couplings", "method": {"name": "r²SCAN", "program": "dft", "known_error": "In our tests on 74 crystals, none a known magnet or with a U, 83 quadrupole couplings lay typically 10% from the measured ones, but small ones can be far off, and in four salts with nearly degenerate d orbitals Fe's Mössbauer splittings were mostly 1.6 to 3 times too large."}, "notes": ["The gradients are for atoms at rest. Vzz is the tensor's principal value of largest size. A coupling is the size of eQVzz/h, for the isotope's tabulated quadrupole moment Q (Stone, IAEA, INDC(NDS)-0833, 2021). A site's number counts its element's sites in the structure's order.", "Spin–orbit coupling is left out, which can move the gradients at and beside W. In our tests it moved some heavy elements' by next to nothing, and Bi's in Bi₂Se₃ by over half.", "We haven't compared a gradient at W with measurement, so the known error doesn't cover it.", "The gradients are those of the magnetic state, whose order, uneven filling of the orbitals or slight distortion can give a site a gradient or an asymmetry that the structure's symmetry forbids. Where it makes a site's atoms differ, the largest is given. An NQR line leaves out the hyperfine field of that order, which would split it.", "The remaining notes are on the crystal's structure and ground state.", "r²SCAN can choose the wrong magnetic order, or give one to a crystal that really has none."], "caution": "Some of these results are doubtful; see the notes after them.", "values": {"sites": {"Ag": {"Vzz_1e21_V_per_m2": -3.07, "asymmetry": 0.25}, "Zn1": {"Vzz_1e21_V_per_m2": 8.72, "asymmetry": 0.24, "Vzz_axis": "at 85° to its shortest bond (to O)", "isotope": "67Zn", "quadrupole_coupling_size_MHz": 25.7, "highest_NQR_line_MHz": 7.63}, "Zn2": {"Vzz_1e21_V_per_m2": 9.33, "asymmetry": 0.98, "isotope": "67Zn", "quadrupole_coupling_size_MHz": 27.5, "highest_NQR_line_MHz": 7.3}, "W": {"Vzz_1e21_V_per_m2": -38.8, "asymmetry": 0.03}, "O1": {"Vzz_1e21_V_per_m2": -4.44, "asymmetry": 0.53, "isotope": "17O", "quadrupole_coupling_size_MHz": 2.75, "highest_NQR_line_MHz": 0.785}, "O2": {"Vzz_1e21_V_per_m2": -4.4, "asymmetry": 0.51, "isotope": "17O", "quadrupole_coupling_size_MHz": 2.72, "highest_NQR_line_MHz": 0.78}, "O3": {"Vzz_1e21_V_per_m2": 4.6, "asymmetry": 0.48, "isotope": "17O", "quadrupole_coupling_size_MHz": 2.85, "highest_NQR_line_MHz": 0.82}, "O4": {"Vzz_1e21_V_per_m2": 2.78, "asymmetry": 0.52, "isotope": "17O", "quadrupole_coupling_size_MHz": 1.72, "highest_NQR_line_MHz": 0.492}, "O5": {"Vzz_1e21_V_per_m2": 3.91, "asymmetry": 0.56, "isotope": "17O", "quadrupole_coupling_size_MHz": 2.42, "highest_NQR_line_MHz": 0.688}, "O6": {"Vzz_1e21_V_per_m2": 4.36, "asymmetry": 0.2, "isotope": "17O", "quadrupole_coupling_size_MHz": 2.7, "highest_NQR_line_MHz": 0.803}}}, "structure": {"cell": {"a": 5.056, "b": 5.479, "c": 5.577, "alpha": 115.8, "beta": 115.7, "gamma": 89.36}, "sites": [["Ag", "1a", 0, 0, 0], ["Zn", "1a", 0.1709, 0.6865, 0.4522], ["Zn", "1a", 0.783, 0.1769, 0.4634], ["W", "1a", 0.4874, 0.4973, 0.9928], ["O", "1a", 0.1687, 0.2158, 0.8346], ["O", "1a", 0.2528, 0.7138, 0.8367], ["O", "1a", 0.4952, 0.6955, 0.369], ["O", "1a", 0.5648, 0.3355, 0.6704], ["O", "1a", 0.8174, 0.3347, 0.2106], ["O", "1a", 0.8599, 0.8263, 0.2116]], "relaxed_in": "r²SCAN", "starting_structure": "a calculated one from the Materials Project"}, "ground_state": {"method": "r²SCAN", "program": "dft", "energy_above_hull_meV_per_atom": 92, "magnetic_order": "antiferromagnetic"}, "notes_on_the_results": {"notes": ["Where the asymmetry is near 1, Vzz's sign and axis say little.", "The remaining notes are on the crystal's structure and ground state.", "Without a U, the gap in r²SCAN of a compound with moments on an open d shell can be several times too narrow."]}, "run_times": {"this_property": ["r²SCAN single point with electric field gradients (20 atoms, 168 k-points, spin-polarised): 86 s on 16 vCPUs (Intel Xeon)."]}}